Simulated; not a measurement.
{"material": "P6₃/mmc Sm(0001) on Pm-3m SrMg(100)", "family": "joints between two conductors", "design": {"substrate": "SrMg", "film": "Sm", "fit": 1}, "method": "One abrupt interface between two stoichiometric slabs in vacuum, at 0 K, with the film strained to the substrate. Indices are on the axes of each space group's standard setting. Each crystal was relaxed beforehand in r²SCAN+rVV10 in VASP. The learned potential PET-MAD ranked its faces and endings, and with D3 chose the arrangement, and but for magnetic metals and some other magnets set the film's thinning and inner displacements and each slab's far face, which DFT holds as they are. r²SCAN+rVV10 in our DFT code (PAW, 480 eV, dipole correction) relaxed up to 6 Å on each side of the interface, and the same atoms of each slab alone, for up to three pairs of endings. The values are those of the pair with the highest work of separation less the cost of its two cuts, which is the potential's less what the bare slabs gain in DFT.", "check_against_measurements": {"summary": "The works were compared with published values for 30 pairs. The 6 pairs of solid elements, whose values rest on estimated surface energies, were 0.27 J/m² off (root mean square), but the 24 of a metal on a carbide, nitride or boride, mostly measured as liquid drops and then raised by 28% (the median by which the solid metals' calculated surface energies exceed their liquids' measured surface tensions), were 1.3 J/m² too high on average, and their differences hardly beat predicting none (1.15 against 1.26 J/m²). The work functions of 41 faces, nearly all of elements, were 0.31 eV off, and 0.11 eV too low on average. Works between other compounds, and the distance, are unchecked. About a fifth of the library was added after this comparison: most of its magnets, ordered alloys and semimetals, every crystal of over 24 atoms, and those with Pr, Nd or a noble gas.", "properties": {"work of separation": {"bar": "missed, with an error in a change of 1.18 J/m², against a bar of 0.45 and 1.44 for predicting no change", "least_change_taken_as_resolved": "1.45 J/m²"}, "contact potential": {"bar": "missed, with an error in a change of 0.41 eV, against a bar of 0.30 and 0.82 for predicting no change", "least_change_taken_as_resolved": "0.45 eV"}}}, "known_limit": "Where our DFT code holds a lanthanide's 4f shell in the core, it uses pslibrary's PAW files with an added f projector. That projector was set by agreement with VASP, so a repeat in VASP isn't wholly independent.", "warnings": ["The 4f electrons of Sm are held in the core, as for a trivalent atom, by pslibrary's PAW files with an added f projector that was set by agreement with VASP.", "Nothing tests how far the two crystals would react in time, or whether this interface could be grown. Other faces, endings or oxygen contents can give very different values."], "caution": "Some of these results are doubtful; see the notes after them.", "substrate": {"formula": "SrMg", "space_group": "Pm-3m", "lattice_lengths_A": [4.179, 4.179, 4.179], "face": "(100)", "cells_in_the_ending": 1, "outer_planes_before_relaxing": "Mg, Sr at 2.1 Å", "on_the_relaxed_bare_face": "each element's outermost atom lies at a depth of 0.0 Å for Mg and 2.1 Å for Sr", "bare_work_function_eV": 3.29}, "film": {"formula": "Sm", "space_group": "P6_3/mmc", "lattice_lengths_A": [3.631, 3.631, 11.685], "face": "(0001)", "cells_in_the_ending": 1, "outer_planes_before_relaxing": "Sm, Sm at 2.9 Å", "note": "The lattice lengths are the unstrained crystal's, and the bare levels the strained film's.", "bare_work_function_eV": 3.37}, "fit": "14 cells of Sm(0001) on 9 of SrMg(100), with [10-10] along [010], in 157.2 Å² and 110 atoms; the film is strained by +3.4% and −4.9% in the plane and +0.5% along its normal", "values": {"work_of_separation_J_per_m2": 1.63, "shortest_distance_across_A": 3.13, "contact_potential_eV": 0.09}, "standard_errors": {}, "definitions": {"work_of_separation_J_per_m2": "The energy to part the interface into two relaxed slabs, with the film still strained.", "shortest_distance_across_A": "The shortest distance between an atom of the substrate and one of the film.", "contact_potential_eV": "The film's work function less the substrate's, on the bare faces that join."}, "search": ["the learned potential PET-MAD, with D3's dispersion, relaxed 32 placings of 2 pairs of endings, and has a work of separation of 1.67 J/m² for this one", "SrMg ends, before relaxing and in one cell of its face, in Mg, Sr at 2.1 Å", "Sm ends, before relaxing and in one cell of its face, in Sm, Sm at 2.9 Å", "the potential has no spin, and was given Y in place of Sm"], "other_endings": ["in the same DFT with SrMg ending in Sr, Mg at 2.1 Å, which ranks 0.46 J/m² behind: contact potential +0.59 eV and work of separation 1.20 J/m², with a bare work function of 2.78 eV for SrMg and Sm–Sr nearest across (its joined cell's furthest atom, of Sm, moved 0.30 Å)"], "bonding": "shortest distance across 3.13 Å (Sm–Mg, the film's atom first); contacts within 1.17 times their covalent radii and 0.7 Å of both atoms' shortest: Sm–Mg 19.1 per nm² at 3.13–3.85 Å", "structure": {"cell_A": [[-12.537, 0.0, 0.0], [-4.179, -12.537, 0.0], [0.0, 0.0, 34.56]], "symbols": "Sr Mg Sr Mg Sr Mg Sr Mg Sr Mg Sr Mg Sr Mg Sr Mg Sr Mg Sr Mg Sr Mg Sr Mg Sr Mg Sr Mg Sr Mg Sr Mg Sr Mg Sr Mg Sr Mg Sr Mg Sr Mg Sr Mg Sr Mg Sr Mg Sr Mg Sr Mg Sr Mg Sm Sm Sm Sm Sm Sm Sm Sm Sm Sm Sm Sm Sm Sm Sm Sm Sm Sm Sm Sm Sm Sm Sm Sm Sm Sm Sm Sm Sm Sm Sm Sm Sm Sm Sm Sm Sm Sm Sm Sm Sm Sm Sm Sm Sm Sm Sm Sm Sm Sm Sm Sm Sm Sm Sm Sm", "substrate_atoms": 54, "positions_from_the_learned_potential_A": [[-12.54, -8.35, 6.67], [-10.45, -6.27, 8.73], [-12.54, -8.36, 10.8], [-10.53, -6.27, 12.79], [-12.46, -8.11, 15.04], [-10.13, -5.86, 16.64], [-12.54, -4.17, 6.67], [-10.45, -2.09, 8.73], [-12.54, -4.18, 10.8], [-10.53, -1.96, 12.93], [-12.47, -4.04, 14.86], [-9.94, -2.37, 16.63], [-8.36, -8.35, 6.67], [-6.27, -6.27, 8.73], [-8.36, -8.36, 10.8], [-6.1, -6.45, 12.93], [-8.47, -8.39, 14.76], [-6.9, -6.29, 16.82], [-8.36, -4.17, 6.67], [-6.27, -2.09, 8.73], [-8.36, -4.18, 10.8], [-6.16, -2.06, 12.82], [-8.28, -4.25, 14.42], [-6.72, -2.52, 16.8], [-12.54, -12.53, 6.67], [-10.45, -10.44, 8.73], [-8.36, -0.0, 10.8], [-10.47, -10.49, 12.93], [-8.31, -0.02, 14.83], [-10.52, -10.46, 16.73], [-4.18, -8.35, 6.67], [-2.09, -6.27, 8.73], [-4.18, -8.36, 10.8], [-2.18, -6.32, 13.0], [-4.2, -8.33, 15.6], [-14.36, -5.79, 16.99], [-4.18, -4.17, 6.67], [-2.09, -2.09, 8.73], [-4.18, -4.18, 10.8], [-2.1, -2.01, 13.01], [-4.28, -4.3, 15.08], [-2.11, -2.41, 16.98], [-8.36, -12.53, 6.67], [-6.27, -10.44, 8.73], [-4.18, -0.0, 10.8], [-6.15, -10.51, 13.13], [-4.28, -0.24, 15.17], [-6.92, -10.4, 16.94], [-4.18, -12.53, 6.67], [-14.63, -10.44, 8.73], [-0.0, -0.0, 10.8], [-14.75, -10.37, 13.14], [-16.68, -12.47, 15.55], [-14.04, -10.33, 16.85], [-3.34, -5.67, 27.89], [-2.13, -3.99, 25.1], [-13.73, -5.92, 22.24], [-2.08, -3.97, 19.64], [-6.62, -7.46, 27.89], [-5.41, -5.78, 25.1], [-4.45, -7.56, 22.19], [-5.1, -5.48, 19.2], [-9.91, -9.25, 27.89], [-8.69, -7.57, 25.1], [-7.84, -9.46, 22.18], [-8.87, -7.78, 18.98], [-9.61, -5.67, 27.89], [-8.39, -3.99, 25.1], [-7.48, -5.96, 21.95], [-8.46, -4.11, 19.06], [-12.89, -7.46, 27.89], [-11.68, -5.78, 25.1], [-10.76, -7.69, 22.08], [-11.79, -5.78, 19.31], [-3.64, -9.25, 27.89], [-14.96, -7.57, 25.1], [-14.06, -9.49, 22.21], [-14.98, -7.7, 19.38], [-6.92, -11.04, 27.89], [-5.71, -9.36, 25.1], [-4.82, -11.16, 22.21], [-5.74, -9.02, 19.46], [-6.03, -0.3, 27.89], [-8.99, -11.15, 25.1], [-3.91, -0.49, 22.2], [-9.01, -11.16, 19.42], [-13.19, -11.04, 27.89], [-11.98, -9.36, 25.1], [-11.12, -11.32, 22.11], [-12.08, -9.37, 19.29], [-12.3, -0.3, 27.89], [-15.26, -11.15, 25.1], [-10.17, -0.54, 22.11], [-15.41, -11.2, 19.45], [-3.04, -2.09, 27.89], [-1.83, -0.4, 25.1], [-0.88, -2.22, 22.23], [-1.85, -0.2, 19.35], [-6.33, -3.88, 27.89], [-5.11, -2.19, 25.1], [-4.23, -4.03, 22.22], [-4.89, -2.05, 19.3], [-9.31, -2.09, 27.89], [-8.1, -0.4, 25.1], [-7.21, -2.33, 21.98], [-8.18, -0.38, 18.96], [-12.59, -3.88, 27.89], [-11.38, -2.19, 25.1], [-10.47, -4.1, 22.1], [-11.56, -2.21, 19.29]], "relaxed_positions_A": [[-12.54, -8.35, 6.67], [-10.45, -6.27, 8.73], [-12.54, -8.36, 10.8], [-10.51, -6.26, 12.81], [-12.48, -8.12, 15.01], [-10.11, -5.91, 16.6], [-12.54, -4.17, 6.67], [-10.45, -2.09, 8.73], [-12.54, -4.18, 10.8], [-10.53, -2.01, 12.92], [-12.49, -4.09, 14.86], [-9.95, -2.36, 16.6], [-8.36, -8.35, 6.67], [-6.27, -6.27, 8.73], [-8.36, -8.36, 10.8], [-6.12, -6.44, 12.89], [-8.44, -8.39, 14.75], [-6.85, -6.31, 16.85], [-8.36, -4.17, 6.67], [-6.27, -2.09, 8.73], [-8.36, -4.18, 10.8], [-6.18, -2.07, 12.8], [-8.26, -4.25, 14.44], [-6.7, -2.47, 16.79], [-12.54, -12.53, 6.67], [-10.45, -10.44, 8.73], [-8.36, -0.0, 10.8], [-10.47, -10.48, 12.94], [-8.3, -0.05, 14.79], [-10.52, -10.45, 16.71], [-4.18, -8.35, 6.67], [-2.09, -6.27, 8.73], [-4.18, -8.36, 10.8], [-2.17, -6.3, 12.99], [-4.19, -8.35, 15.47], [-14.49, -5.84, 17.0], [-4.18, -4.17, 6.67], [-2.09, -2.09, 8.73], [-4.18, -4.18, 10.8], [-2.08, -2.03, 13.01], [-4.29, -4.27, 15.0], [-2.14, -2.37, 16.98], [-8.36, -12.53, 6.67], [-6.27, -10.44, 8.73], [-4.18, -0.0, 10.8], [-6.17, -10.52, 13.11], [-4.28, -0.23, 15.09], [-6.8, -10.46, 16.9], [-4.18, -12.53, 6.67], [-14.63, -10.44, 8.73], [-0.0, -0.0, 10.8], [-14.71, -10.38, 13.12], [-16.67, -12.52, 15.45], [-14.07, -10.39, 16.82], [-3.35, -5.62, 27.99], [-2.13, -3.94, 25.2], [-13.75, -5.94, 22.3], [-2.05, -3.94, 19.75], [-6.63, -7.41, 27.99], [-5.41, -5.73, 25.2], [-4.47, -7.5, 22.3], [-4.94, -5.41, 19.21], [-9.91, -9.2, 27.99], [-8.7, -7.52, 25.2], [-7.88, -9.43, 22.26], [-8.94, -7.81, 19.02], [-9.62, -5.62, 27.99], [-8.4, -3.94, 25.2], [-7.46, -5.96, 21.96], [-8.45, -4.11, 19.09], [-12.9, -7.41, 27.99], [-11.68, -5.73, 25.2], [-10.77, -7.63, 22.12], [-11.81, -5.74, 19.3], [-3.65, -9.2, 27.99], [-14.97, -7.52, 25.2], [-14.08, -9.52, 22.25], [-15.06, -7.77, 19.46], [-6.93, -10.99, 27.99], [-5.71, -9.31, 25.2], [-4.85, -11.1, 22.29], [-5.77, -8.92, 19.46], [-6.03, -0.25, 27.99], [-9.0, -11.1, 25.2], [-3.94, -0.48, 22.28], [-8.95, -11.16, 19.44], [-13.2, -10.99, 27.99], [-11.98, -9.31, 25.2], [-11.12, -11.26, 22.15], [-12.11, -9.28, 19.29], [-12.3, -0.25, 27.99], [-15.27, -11.1, 25.2], [-10.18, -0.54, 22.16], [-15.5, -11.25, 19.47], [-3.05, -2.04, 27.99], [-1.83, -0.35, 25.2], [-0.89, -2.17, 22.33], [-1.83, -0.18, 19.47], [-6.33, -3.83, 27.99], [-5.12, -2.15, 25.2], [-4.26, -3.99, 22.31], [-4.84, -2.02, 19.33], [-9.32, -2.04, 27.99], [-8.1, -0.35, 25.2], [-7.23, -2.3, 22.0], [-8.22, -0.3, 19.0], [-12.6, -3.83, 27.99], [-11.38, -2.15, 25.2], [-10.46, -4.09, 22.13], [-11.57, -2.22, 19.31]], "largest_force_eV_per_A": 0.044}, "notes_on_the_results": {"warnings": ["Alone, the slab of SrMg has rearranged, moving an atom of Mg by 1.4 Å. Its bare levels are that slab's, and the work is measured against it."]}, "run_times": ["structure search with the learned potential PET-MAD and D3 (110 atoms): 121 s on 16 vCPUs (AMD EPYC).", "r²SCAN+rVV10 relaxation of a slab in our DFT code, 4 runs (54 to 110 atoms): 86 to 2,659 s each on 16 vCPUs (AMD EPYC, Intel Xeon).", "r²SCAN+rVV10 single point of a slab in our DFT code (110 atoms): 1,355 s on 60 vCPUs (AMD EPYC).", "r²SCAN+rVV10 single point of a slab in our DFT code, 3 runs (54 to 56 atoms): 201 to 513 s each on 16 vCPUs (AMD EPYC, Intel Xeon).", "r²SCAN+rVV10 relaxation of a slab in our DFT code (110 atoms): 384 s on 16 vCPUs (Intel Xeon).", "r²SCAN+rVV10 single point of a slab in our DFT code (110 atoms): 525 s on 16 vCPUs (Intel Xeon).", "a step, with no result as it stopped with an error, 2 runs: 519 to 535 s each on 16 vCPUs (Intel Xeon)."]}